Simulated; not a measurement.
{"material": "MgRh on 6H-SiC(000-1)", "family": "contacts to silicon carbide", "design": {"semiconductor": "6H-SiC", "face": "(000-1)", "contact": "MgRh"}, "name": "MgRh on 6H-SiC(000-1)", "semiconductor": "6H-SiC", "semiconductor_face": "(000-1)", "contact": "MgRh", "contact_structure": "relaxed from COD 1539836", "contact_space_group": "Pm-3m", "spin": "none, so any magnetic order is left out", "terminating_element": null, "segregated_element": null, "method": "Periodic cells of alternating semiconductor and contact, each with two interfaces and its own orientation of the contact, which takes the strain. The learned potential PET-MAD chose each cell's endings and arrangement. Our DFT code then relaxed all but the semiconductor's middle in r²SCAN (PAW, 480 eV). A barrier joins r²SCAN's Fermi level to the bulk's HSE06 band edges through the electrostatic potential in that middle, with spin–orbit coupling in the valence edge. It is the named face's, and the interface energy is the mean of that face's and the opposite one's. The interface energy is against the bulk semiconductor and the strained contact, whose strain energy is the learned potential's, at the chemical potentials given, which are in the middle of any range that is left free, and against the pure element for any added atoms. That with no reservoir has each cell at the potentials that favour it least, of those that the two crystals allow. A relaxation has settled once its forces are under 0.12 eV/Å and the next step promises under 0.03 eV, or once they are under 0.35 eV/Å and two steps have gained under 0.03 eV.", "check_against_measurements": {"summary": "This method failed its comparison with measurements on such contacts. Against 8 published barriers of cleanly laid or reacted contacts on bare 6H-SiC, it was 0.39 eV off (root mean square), and 0.18 eV too high on average. Seven more, on oxygen-covered 3C-SiC, were 0.71 eV too low. Over all 15, the difference between two contacts was 0.51 eV off, which is worse than the 0.41 eV of predicting none, and had the right sign in only 12 of 23 pairs that differ by 0.2 eV or more. Most compounds, and interface energies, are unchecked. The calculated gaps are 0.11 to 0.14 eV under the measured ones in Hara's thesis (Kyoto University). So these values are this method's, and aren't known to be a real contact's.", "properties": {}}, "notes": ["on this polar face the barrier is rough, as the potential's slope in the semiconductor's middle is followed in a straight line to the face", "every interface is clean and at 0 K; the search lets the outer 3 to 4 Å of each crystal mix, which for a reactive metal can take up most or all of the contact, as that may be only 11 Å thick", "the search is short and can miss the lowest arrangement, and the barriers have no image lowering or band bending", "the k-mesh is shifted to leave out the zone's centre, so states at a band's very edge aren't sampled; a negative barrier means that the Fermi level lies in the band, and its size is rough", "VASP supplied the band edges' small steps from the k-mesh to the true extrema, and the spin–orbit shift", "the search could add or remove outer atoms, so the element that meets the contact needn't be the one that usually ends this face"], "caution": "Some of these results are doubtful; see the notes after them.", "electron_barrier_eV": 1.78, "hole_barrier_eV": 1.13, "hse06_band_gap_eV": 2.91, "interface_energy_J_per_m2": 0.8, "interface_energy_with_no_reservoir_J_per_m2": 1.44, "values_are": "means over the cells", "cells_without_a_result": 0, "barrier_standard_error_eV": 0.27, "barrier_standard_error_is": "from the 0.27 eV by which such a contact's cells usually scatter", "chemical_potentials_against_the_elements_eV": {"Si": -0.36, "C": -0.36, "Mg": -0.47, "Rh": -0.47}, "cells": [{"contact_face": "(111)", "contact_strains_percent": [5.6, 5.6], "area_angstrom2": 73.8, "formula": "C72Mg28Rh33Si82", "electron_barrier_eV": 1.78, "hole_barrier_eV": 1.13, "interface_energy_J_per_m2": 0.8, "rough_electron_barrier_at_the_opposite_face_eV": 0.7, "k_mesh": [4, 4, 1], "largest_force_eV_per_angstrom": 0.049, "relaxation_settled": true, "thickest_mixed_layer_angstrom": 2.2, "contact_atoms": 61, "contact_atoms_over_3.6_angstrom_from_the_semiconductors": 28, "structure_from_the_learned_potential": {"lattice_angstrom": [[9.23, 0.0, 0.0], [4.615, 7.993, 0.0], [2.966, -1.33, 35.539]], "species": ["Mg", "Mg", "Mg", "Mg", "Rh", "Mg", "Rh", "Si", "Rh", "Mg", "Mg", "Mg", "Si", "Rh", "Rh", "Rh", "Rh", "Rh", "Si", "Si", "Si", "Si", "Si", "Si", "Si", "Si", "Si", "C", "C", "C", "C", "C", "C", "C", "C", "C", "Si", "Si", "Si", "Si", "Si", "Si", "Si", "Si", "Si", "C", "C", "C", "C", "C", "C", "C", "C", "C", "Si", "Si", "Si", "Si", "Si", "Si", "Si", "Si", "Si", "C", "C", "C", "C", "C", "C", "C", "C", "C", "Si", "Si", "Si", "Si", "Si", "Si", "Si", "Si", "Si", "C", "C", "C", "C", "C", "C", "C", "C", "C", "Si", "Si", "Si", "Si", "Si", "Si", "Si", "Si", "Si", "C", "C", "C", "C", "C", "C", "C", "C", "C", "Si", "Si", "Si", "Si", "Si", "Si", "Si", "Si", "Si", "C", "C", "C", "C", "C", "C", "C", "C", "C", "Si", "Si", "Si", "Si", "Si", "Si", "Si", "Si", "Si", "C", "C", "C", "C", "C", "C", "C", "C", "C", "Si", "Si", "Si", "Si", "Si", "Si", "Si", "Si", "Si", "C", "C", "C", "C", "C", "C", "C", "C", "C", "Si", "Si", "Si", "Si", "Si", "Si", "Rh", "Rh", "Si", "Rh", "Rh", "Rh", "Rh", "Rh", "Mg", "Mg", "Mg", "Si", "Rh", "Mg", "Rh", "Mg", "Mg", "Mg", "Mg", "Rh", "Rh", "Rh", "Rh", "Mg", "Mg", "Mg", "Mg", "Rh", "Rh", "Rh", "Rh", "Mg", "Mg", "Mg", "Mg", "Rh", "Rh", "Rh", "Rh", "Mg", "Mg", "Mg", "Mg", "Rh", "Rh", "Rh", "Rh"], "cartesian_positions_angstrom": [[3.286, 1.586, -15.042], [7.656, 1.811, -14.961], [9.986, 5.615, -14.927], [5.514, 5.492, -14.862], [5.648, 0.22, -14.157], [0.689, 0.276, -14.145], [3.115, 4.467, -13.92], [12.184, 6.926, -13.686], [7.676, 4.502, -13.263], [7.88, 6.973, -13.054], [5.657, 3.055, -13.132], [9.798, 3.253, -13.046], [3.084, 2.628, -12.632], [7.75, 0.834, -12.155], [10.633, 6.134, -12.07], [4.682, 6.234, -12.099], [4.579, 0.976, -11.93], [1.608, 0.97, -11.931], [7.692, 4.45, -10.734], [12.31, 7.102, -10.407], [4.62, 4.466, -10.42], [10.761, 4.447, -10.387], [6.18, 1.787, -10.373], [9.226, 1.78, -10.361], [9.216, 7.086, -10.336], [6.162, 7.094, -10.342], [3.07, 1.782, -10.193], [6.173, 3.572, -9.861], [9.206, 3.565, -9.847], [7.688, 6.181, -9.823], [3.08, 3.583, -9.769], [10.776, 6.218, -9.742], [7.694, 0.885, -9.751], [4.608, 6.218, -9.737], [4.632, 0.88, -9.683], [1.521, 0.876, -9.656], [6.165, 3.566, -7.93], [9.218, 3.562, -7.922], [7.691, 6.2, -7.906], [10.77, 6.216, -7.851], [7.694, 0.885, -7.854], [4.614, 6.219, -7.852], [3.078, 3.57, -7.853], [4.624, 0.886, -7.817], [1.529, 0.882, -7.806], [7.69, 2.671, -7.28], [6.156, 5.326, -7.269], [9.228, 5.326, -7.27], [4.625, 2.678, -7.265], [10.761, 2.678, -7.259], [12.307, 5.336, -7.241], [10.776, 7.99, -7.237], [7.695, 7.978, -7.245], [13.835, 7.989, -7.228], [-0.003, -0.001, -5.335], [1.535, 2.672, -5.352], [3.078, 5.331, -5.34], [3.079, -0.008, -5.345], [4.622, 2.672, -5.354], [6.157, 5.327, -5.359], [6.157, -0.0, -5.337], [7.692, 2.67, -5.364], [9.228, 5.327, -5.36], [7.692, 0.894, -4.722], [9.227, 3.554, -4.727], [10.766, 6.215, -4.723], [1.54, 0.89, -4.725], [3.078, 3.552, -4.726], [4.619, 6.214, -4.721], [4.615, 0.891, -4.726], [6.157, 3.554, -4.727], [7.693, 6.213, -4.724], [7.692, 0.888, -2.831], [9.23, 3.553, -2.831], [10.768, 6.217, -2.831], [1.538, 0.888, -2.831], [3.077, 3.553, -2.831], [4.615, 6.217, -2.831], [4.615, 0.888, -2.831], [6.153, 3.553, -2.831], [7.692, 6.217, -2.831], [6.153, 1.776, -2.204], [7.692, 4.441, -2.204], [9.23, 7.105, -2.204], [9.23, 1.776, -2.204], [10.768, 4.441, -2.204], [12.307, 7.105, -2.204], [3.077, 1.776, -2.204], [4.615, 4.441, -2.204], [6.153, 7.105, -2.204], [6.153, 1.776, -0.317], [7.692, 4.441, -0.317], [9.23, 7.105, -0.317], [9.23, 1.776, -0.317], [10.768, 4.441, -0.317], [12.307, 7.105, -0.317], [3.077, 1.776, -0.317], [4.615, 4.441, -0.317], [6.153, 7.105, -0.317], [0.0, 0.0, 0.307], [1.538, 2.664, 0.307], [3.077, 5.329, 0.307], [3.077, 0.0, 0.307], [4.615, 2.664, 0.307], [6.153, 5.329, 0.307], [6.153, 0.0, 0.307], [7.692, 2.664, 0.307], [9.23, 5.329, 0.307], [0.0, 0.0, 2.2], [1.538, 2.664, 2.2], [3.077, 5.329, 2.2], [3.077, 0.0, 2.2], [4.615, 2.664, 2.2], [6.153, 5.329, 2.2], [6.153, 0.0, 2.2], [7.692, 2.664, 2.2], [9.23, 5.329, 2.2], [6.153, 1.776, 2.831], [7.692, 4.441, 2.831], [9.23, 7.105, 2.831], [9.23, 1.776, 2.831], [10.768, 4.441, 2.831], [12.307, 7.105, 2.831], [3.077, 1.776, 2.831], [4.615, 4.441, 2.831], [6.153, 7.105, 2.831], [6.163, 1.776, 4.734], [7.691, 4.424, 4.714], [9.229, 7.107, 4.713], [9.231, 1.772, 4.727], [10.768, 4.448, 4.726], [12.307, 7.114, 4.738], [3.081, 1.77, 4.721], [4.614, 4.439, 4.726], [6.135, 7.097, 4.706], [7.692, 0.893, 5.404], [9.241, 3.544, 5.351], [10.769, 6.238, 5.369], [1.54, 0.879, 5.317], [3.072, 3.551, 5.342], [4.598, 6.208, 5.362], [4.634, 0.885, 5.361], [6.151, 3.547, 5.362], [7.68, 6.208, 5.268], [7.637, 6.196, 7.12], [3.033, 3.522, 7.23], [1.556, 0.889, 7.203], [9.276, 3.532, 7.255], [4.646, 0.87, 7.263], [10.75, 6.262, 7.274], [6.148, 3.579, 7.273], [4.602, 6.192, 7.28], [7.705, 0.9, 7.341], [7.718, 7.946, 7.73], [9.189, 5.357, 7.736], [6.143, 5.338, 7.834], [4.646, 7.978, 7.839], [4.591, 2.665, 7.841], [1.561, 2.61, 7.885], [12.248, 5.297, 7.885], [7.714, 2.71, 7.892], [6.173, 0.026, 8.036], [8.762, 5.403, 9.514], [7.53, 7.819, 9.582], [4.254, 2.622, 9.67], [5.089, 7.93, 9.674], [7.763, 3.169, 9.726], [11.97, 5.197, 9.743], [1.902, 1.833, 10.051], [6.393, 5.685, 10.007], [6.255, 0.095, 10.105], [9.985, 3.944, 10.686], [6.091, 2.484, 11.049], [12.892, 6.864, 11.06], [8.939, 6.951, 11.114], [3.644, 3.968, 11.46], [8.64, 1.476, 11.796], [3.728, 1.35, 12.005], [10.906, 5.678, 12.301], [5.38, 5.417, 12.196], [6.178, 7.729, 12.263], [7.986, 4.522, 12.319], [6.228, 0.285, 12.67], [10.778, 2.912, 13.45], [5.972, 2.864, 13.698], [13.049, 7.113, 13.758], [8.5, 7.054, 13.75], [10.701, 5.668, 14.729], [8.421, 1.728, 14.413], [6.204, 5.576, 14.321], [3.771, 1.625, 14.534], [1.496, 0.314, 15.267], [3.819, 4.33, 15.298], [6.142, 0.35, 15.372], [8.434, 4.286, 15.414], [8.441, 6.983, 16.225], [6.111, 2.998, 16.244], [13.031, 6.964, 16.266], [10.773, 2.999, 16.128], [8.476, 1.669, 17.08], [10.75, 5.612, 17.256], [3.803, 1.672, 17.15], [6.127, 5.651, 17.001], [1.531, 0.303, 17.971], [3.854, 4.312, 17.968], [6.15, 0.337, 17.961], [8.412, 4.32, 18.058], [6.112, 2.974, 18.887], [8.481, 7.011, 18.703], [10.748, 2.982, 18.861], [13.07, 6.966, 18.815], [8.412, 1.657, 19.723], [10.687, 5.628, 19.851], [3.813, 1.61, 19.806], [6.234, 5.668, 19.635]]}, "structure_relaxed_in_r2scan": {"lattice_angstrom": [[9.23, 0.0, 0.0], [4.615, 7.993, 0.0], [2.941, -1.332, 35.507]], "species": ["Mg", "Mg", "Mg", "Mg", "Rh", "Mg", "Rh", "Si", "Rh", "Mg", "Mg", "Mg", "Si", "Rh", "Rh", "Rh", "Rh", "Rh", "Si", "Si", "Si", "Si", "Si", "Si", "Si", "Si", "Si", "C", "C", "C", "C", "C", "C", "C", "C", "C", "Si", "Si", "Si", "Si", "Si", "Si", "Si", "Si", "Si", "C", "C", "C", "C", "C", "C", "C", "C", "C", "Si", "Si", "Si", "Si", "Si", "Si", "Si", "Si", "Si", "C", "C", "C", "C", "C", "C", "C", "C", "C", "Si", "Si", "Si", "Si", "Si", "Si", "Si", "Si", "Si", "C", "C", "C", "C", "C", "C", "C", "C", "C", "Si", "Si", "Si", "Si", "Si", "Si", "Si", "Si", "Si", "C", "C", "C", "C", "C", "C", "C", "C", "C", "Si", "Si", "Si", "Si", "Si", "Si", "Si", "Si", "Si", "C", "C", "C", "C", "C", "C", "C", "C", "C", "Si", "Si", "Si", "Si", "Si", "Si", "Si", "Si", "Si", "C", "C", "C", "C", "C", "C", "C", "C", "C", "Si", "Si", "Si", "Si", "Si", "Si", "Si", "Si", "Si", "C", "C", "C", "C", "C", "C", "C", "C", "C", "Si", "Si", "Si", "Si", "Si", "Si", "Rh", "Rh", "Si", "Rh", "Rh", "Rh", "Rh", "Rh", "Mg", "Mg", "Mg", "Si", "Rh", "Mg", "Rh", "Mg", "Mg", "Mg", "Mg", "Rh", "Rh", "Rh", "Rh", "Mg", "Mg", "Mg", "Mg", "Rh", "Rh", "Rh", "Rh", "Mg", "Mg", "Mg", "Mg", "Rh", "Rh", "Rh", "Rh", "Mg", "Mg", "Mg", "Mg", "Rh", "Rh", "Rh", "Rh"], "cartesian_positions_angstrom": [[3.297, 1.579, -15.078], [7.667, 1.816, -14.921], [9.984, 5.596, -14.899], [5.544, 5.468, -14.812], [5.64, 0.218, -14.137], [0.67, 0.247, -14.133], [3.132, 4.46, -13.907], [12.15, 6.909, -13.606], [7.699, 4.522, -13.216], [7.869, 6.996, -13.078], [5.667, 3.066, -13.123], [9.802, 3.235, -13.038], [3.091, 2.614, -12.663], [7.708, 0.877, -12.109], [10.537, 6.05, -12.064], [4.689, 6.19, -12.063], [4.598, 0.968, -11.949], [1.626, 0.978, -11.94], [7.694, 4.451, -10.719], [12.308, 7.102, -10.433], [4.619, 4.449, -10.418], [10.762, 4.424, -10.383], [6.168, 1.796, -10.366], [9.246, 1.788, -10.366], [9.203, 7.098, -10.342], [6.177, 7.103, -10.351], [3.075, 1.777, -10.22], [6.172, 3.575, -9.84], [9.208, 3.564, -9.821], [7.689, 6.186, -9.8], [3.083, 3.573, -9.755], [10.778, 6.216, -9.769], [7.7, 0.89, -9.758], [4.615, 6.216, -9.753], [4.634, 0.883, -9.678], [1.529, 0.876, -9.651], [6.16, 3.563, -7.924], [9.22, 3.557, -7.914], [7.69, 6.205, -7.9], [10.764, 6.214, -7.871], [7.694, 0.889, -7.867], [4.617, 6.216, -7.868], [3.078, 3.564, -7.853], [4.62, 0.89, -7.82], [1.534, 0.885, -7.806], [7.688, 2.668, -7.271], [6.153, 5.327, -7.263], [9.228, 5.326, -7.265], [4.622, 2.677, -7.251], [10.762, 2.676, -7.247], [12.305, 5.338, -7.25], [10.776, 7.989, -7.248], [7.695, 7.982, -7.236], [13.835, 7.988, -7.239], [-0.005, -0.002, -5.343], [1.534, 2.672, -5.349], [3.075, 5.332, -5.348], [3.078, -0.006, -5.344], [4.62, 2.672, -5.351], [6.155, 5.327, -5.359], [6.157, -0.002, -5.346], [7.69, 2.669, -5.362], [9.228, 5.327, -5.36], [7.691, 0.892, -4.725], [9.226, 3.554, -4.726], [10.766, 6.216, -4.725], [1.537, 0.89, -4.726], [3.077, 3.555, -4.725], [4.616, 6.215, -4.724], [4.617, 0.89, -4.726], [6.156, 3.555, -4.725], [7.692, 6.214, -4.724], [7.692, 0.888, -2.831], [9.23, 3.553, -2.831], [10.768, 6.217, -2.831], [1.538, 0.888, -2.831], [3.077, 3.553, -2.831], [4.615, 6.217, -2.831], [4.615, 0.888, -2.831], [6.153, 3.553, -2.831], [7.692, 6.217, -2.831], [6.153, 1.776, -2.204], [7.692, 4.441, -2.204], [9.23, 7.105, -2.204], [9.23, 1.776, -2.204], [10.768, 4.441, -2.204], [12.307, 7.105, -2.204], [3.077, 1.776, -2.204], [4.615, 4.441, -2.204], [6.153, 7.105, -2.204], [6.153, 1.776, -0.317], [7.692, 4.441, -0.317], [9.23, 7.105, -0.317], [9.23, 1.776, -0.317], [10.768, 4.441, -0.317], [12.307, 7.105, -0.317], [3.077, 1.776, -0.317], [4.615, 4.441, -0.317], [6.153, 7.105, -0.317], [0.0, 0.0, 0.307], [1.538, 2.664, 0.307], [3.077, 5.329, 0.307], [3.077, 0.0, 0.307], [4.615, 2.664, 0.307], [6.153, 5.329, 0.307], [6.153, 0.0, 0.307], [7.692, 2.664, 0.307], [9.23, 5.329, 0.307], [0.0, 0.0, 2.2], [1.538, 2.664, 2.2], [3.077, 5.329, 2.2], [3.077, 0.0, 2.2], [4.615, 2.664, 2.2], [6.153, 5.329, 2.2], [6.153, 0.0, 2.2], [7.692, 2.664, 2.2], [9.23, 5.329, 2.2], [6.153, 1.776, 2.831], [7.692, 4.441, 2.831], [9.23, 7.105, 2.831], [9.23, 1.776, 2.831], [10.768, 4.441, 2.831], [12.307, 7.105, 2.831], [3.077, 1.776, 2.831], [4.615, 4.441, 2.831], [6.153, 7.105, 2.831], [6.163, 1.776, 4.735], [7.692, 4.427, 4.715], [9.231, 7.109, 4.717], [9.233, 1.773, 4.728], [10.769, 4.447, 4.729], [12.307, 7.116, 4.739], [3.083, 1.77, 4.721], [4.614, 4.439, 4.728], [6.138, 7.095, 4.707], [7.694, 0.897, 5.399], [9.24, 3.547, 5.348], [10.77, 6.236, 5.365], [1.543, 0.876, 5.306], [3.074, 3.55, 5.34], [4.599, 6.207, 5.362], [4.634, 0.886, 5.359], [6.152, 3.548, 5.359], [7.681, 6.208, 5.272], [7.646, 6.197, 7.125], [3.032, 3.52, 7.23], [1.56, 0.884, 7.184], [9.273, 3.534, 7.252], [4.644, 0.871, 7.263], [10.758, 6.259, 7.268], [6.149, 3.578, 7.269], [4.604, 6.196, 7.278], [7.708, 0.906, 7.335], [7.719, 7.944, 7.733], [9.197, 5.358, 7.741], [6.146, 5.341, 7.84], [4.65, 7.983, 7.822], [4.592, 2.668, 7.849], [1.555, 2.602, 7.858], [12.251, 5.292, 7.889], [7.712, 2.717, 7.899], [6.178, 0.024, 8.023], [8.826, 5.437, 9.528], [7.519, 7.818, 9.582], [4.286, 2.623, 9.673], [5.079, 7.958, 9.639], [7.728, 3.217, 9.718], [12.008, 5.197, 9.743], [1.892, 1.858, 10.019], [6.434, 5.626, 10.013], [6.256, 0.037, 10.067], [9.96, 3.906, 10.681], [6.118, 2.415, 11.057], [12.906, 6.887, 11.037], [8.921, 6.975, 11.133], [3.722, 4.001, 11.44], [8.67, 1.468, 11.766], [3.675, 1.385, 12.002], [10.916, 5.677, 12.262], [5.402, 5.478, 12.207], [6.171, 7.731, 12.29], [8.022, 4.516, 12.385], [6.226, 0.291, 12.63], [10.777, 2.932, 13.491], [5.942, 2.894, 13.699], [13.032, 7.131, 13.751], [8.512, 7.078, 13.761], [10.696, 5.656, 14.711], [8.383, 1.775, 14.365], [6.212, 5.604, 14.332], [3.771, 1.646, 14.538], [1.473, 0.345, 15.258], [3.818, 4.34, 15.308], [6.142, 0.366, 15.331], [8.43, 4.288, 15.446], [8.409, 6.989, 16.234], [6.1, 3.02, 16.254], [13.027, 6.974, 16.268], [10.76, 3.025, 16.141], [8.48, 1.686, 17.058], [10.731, 5.613, 17.233], [3.785, 1.68, 17.152], [6.107, 5.654, 17.022], [1.514, 0.296, 17.969], [3.839, 4.32, 17.961], [6.157, 0.339, 17.903], [8.383, 4.334, 18.084], [6.102, 2.973, 18.89], [8.475, 7.018, 18.7], [10.733, 2.973, 18.874], [13.067, 6.962, 18.807], [8.406, 1.641, 19.708], [10.666, 5.632, 19.814], [3.823, 1.576, 19.808], [6.234, 5.664, 19.685]]}}], "notes_on_the_results": {"notes": ["in its cell the two crystals have mixed, so the interface isn't abrupt: the barrier there is that of the mixed layer found, and not of the contact's own crystal and face, and the interface energy includes the heat of that reaction, as far as this thin cell and short search let it go", "the search could add or remove atoms at the chemical potentials given, as if from a reservoir, and the interface energy includes what that gained; had the two crystals been their only source, with pure elements left over, the same cells would give 1.44 J/m², or less if those elements reacted in turn"]}, "run_times": ["structure search with the learned potential PET-MAD, 2 runs (191 to 215 atoms): 800 to 1,089 s each on 16 vCPUs (AMD EPYC).", "r²SCAN relaxation in our DFT code (215 atoms): 222 s on 16 vCPUs (Intel Xeon).", "r²SCAN single point in our DFT code (215 atoms): 1,874 s on 16 vCPUs (Intel Xeon)."]}